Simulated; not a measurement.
{"formula": "Ag2Au3Ga2", "space_group": "C2/m", "property": "Mössbauer parameters", "of": {"nucleus": "197Au"}, "method": {"name": "r²SCAN", "program": "dft", "known_error": "Those of linear gold(I) were 11 to 38% too small, and those of square-planar gold(III) up to 1.9 mm/s off, most of all where the measured one is near zero."}, "notes": ["Spin–orbit coupling is left out, which can move the gradients at and beside Au. In our tests it moved some heavy elements' by next to nothing, and Bi's in Bi₂Se₃ by over half.", "Where the asymmetry is near 1, the signs and Vzz's axis say little."], "values": {"sites": {"Au1": {"isomer_shift_mm_per_s": null, "quadrupole_splitting_mm_per_s": -2.09, "Vzz_1e21_V_per_m2": -19.3, "asymmetry": 0.33, "Vzz_axis": "towards a neighbouring Au"}, "Au2": {"isomer_shift_mm_per_s": null, "quadrupole_splitting_mm_per_s": -1.1, "Vzz_1e21_V_per_m2": -9.21, "asymmetry": 0.9, "Vzz_axis": "towards a neighbouring Ga"}}}, "structure": {"cell": {"a": 9.81, "b": 3.957, "c": 6.635, "beta": 107.07}, "sites": [["Ag", "4i", 0.3958, 0, 0.2568], ["Au", "2a", 0, 0, 0], ["Au", "4i", 0.1314, 0, 0.4413], ["Ga", "4i", 0.3219, 0, 0.8145]], "relaxed_in": "r²SCAN", "starting_structure": "a calculated one from the Alexandria database"}, "ground_state": {"method": "r²SCAN", "program": "dft", "energy_above_hull_meV_per_atom": 81, "magnetic_order": "none"}, "notes_on_the_results": {"notes": ["The parameters are for atoms at rest. Velocities are for the γ ray of 77.3 keV. The splitting has the sign of eQVzz, for the ground level's tabulated quadrupole moment Q of +547 mb (Stone, IAEA, INDC(NDS)-0833, 2021). A site's number counts its element's sites in the structure's order.", "At Au1 the isomer shift comes out as +2.39 mm/s.", "At Au2 the isomer shift comes out as +1.16 mm/s.", "By Löwdin's projections in the DFT code, Au1's d orbitals hold 9.64 electrons, and dxy + dx²−y² − (dxz + dyz)/2 − dz² is 0.00, with z along the axis of Vzz; Au2's d orbitals hold 9.69 electrons, and dxy + dx²−y² − (dxz + dyz)/2 − dz² is +0.05, with z along the axis of Vzz. These counts move charge from anions to cations, so they compare only between sites with like neighbours, and to about 0.03 electron. A positive imbalance makes Vzz more positive, but uneven p orbitals, which aren't counted, often outweigh it.", "The isomer shift is against a source in Pt, from the density at the nucleus by a straight line that is fitted to the measured shifts of 12 sites. It misses those by nearly a fifth of their range, so the shift isn't given as a value."]}, "run_times": {"this_property": ["r²SCAN single point with electric field gradients (7 atoms, 3,240 k-points): 45 s on 16 vCPUs (Intel Xeon).", "r²SCAN single point with electric field gradients on a coarser k-mesh as a check (7 atoms, 1,536 k-points): 2.1 min on 4 vCPUs (Intel Xeon).", "r²SCAN single point (7 atoms, 784 k-points): 17 s on 16 vCPUs (Intel Xeon).", "Together these used 25 vCPU-minutes."]}}